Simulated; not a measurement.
{"formula": "SnCl4·2H2O", "space_group": "Pbcn", "property": "relaxed structure and formation energy", "method": {"name": "r²SCAN+rVV10", "program": "dft", "known_error": "On molecular and organic crystals with hydrogen in our tests, none with a Hubbard U, it put 14 formation energies 0.1 eV per atom below their measured enthalpies, and made volumes 5% too small, on average."}, "notes": ["A learned potential took the relaxation's first steps, and DFT finished it. No distortion of lower symmetry was looked for, except any that an order of spins or orbitals brings, so the crystal may be unstable against one.", "The values with spin–orbit coupling rest on a further run, with no atom moved. All the others leave it out.", "The hull is built from a list of measured and predicted phases of these elements, in the same method. Most of those were relaxed by a learned potential and then loosely by DFT, which in a few left the potential's cell as it was.", "The formation energy leaves out zero-point energy, which matters with so much hydrogen.", "The cohesive energy is relative to free atoms, and not to free molecules.", "A label such as H1 counts that element's sites, in the structure's order.", "Our list of phases has no other structure of this formula, so none was compared.", "In a crystal of molecules, the gap in r²SCAN+rVV10 was typically 35 to 45% narrower than by G₀W₀ in our tests."], "structure": {"cell": {"a": 9.171, "b": 7.114, "c": 11.02}, "sites": [["Sn", "4c", 0, 0.06, 0.25], ["O", "8d", 0.0743, 0.1697, 0.6364], ["H", "8d", 0.0218, 0.2007, 0.5615], ["H", "8d", 0.1793, 0.1847, 0.6228], ["Cl", "8d", 0.0857, 0.2916, 0.1026], ["Cl", "8d", 0.2253, 0.0276, 0.3496]], "relaxed_in": "r²SCAN+rVV10", "before_relaxation": {"source": "a calculated one from the Materials Project", "space_group": "Pbcn", "cell": {"a": 9.716, "b": 7.819, "c": 11.571}, "sites": [["Sn", "4c", 0, 0.0741, 0.25], ["O", "8d", 0.0697, 0.1492, 0.6424], ["H", "8d", 0.021, 0.183, 0.5716], ["H", "8d", 0.1691, 0.172, 0.6347], ["Cl", "8d", 0.085, 0.2764, 0.1052], ["Cl", "8d", 0.2148, 0.0328, 0.3424]]}}, "values": {"formation_energy_eV_per_atom": -1.171, "energy_above_hull_meV_per_atom": 0, "cohesive_energy_eV_per_atom": 3.33, "band_gap_eV": 3.38, "gap_is_direct": true, "least_direct_gap_eV": 3.38, "density_g_per_cm3": 2.74, "volume_Å3_per_atom": 16.34, "magnetic_order": "none", "formation_energy_with_spin_orbit_eV_per_atom": -1.169, "band_gap_with_spin_orbit_eV": 3.38, "least_direct_gap_with_spin_orbit_eV": 3.38, "dimensions_of_bonding": 0, "is_polar": false, "nearest_neighbours_Å": {"O–H": 0.98, "H–Cl": 2.16, "Sn–O": 2.17, "Sn–Cl": 2.35}, "neighbours": {"Sn": "2 O at 2.17 Å and 4 Cl (2 at 2.35 and 2 at 2.44 Å) [SnO₂Cl₄ octahedron, angles 82 to 95°]", "O": "2 H at 0.98 Å (109° apart) and 1 Sn at 2.17 Å", "H1": "1 O at 0.98 Å, facing 1 Cl at 2.16 Å (O–H···Cl 175°)", "H2": "1 O at 0.98 Å, facing 1 Cl at 2.17 Å (O–H···Cl 177°)", "Cl1": "2 H at 2.16 and 2.17 Å (bonded to other atoms) and 1 Sn at 2.44 Å", "Cl2": "1 Sn at 2.35 Å"}, "lowest_mixture_of_other_formulas": [{"formula": "SnCl4·3H2O", "space_group": "P2_1/c", "share_of_atoms": 0.849, "formation_energy_eV_per_atom": -1.162, "structure_is_from": "the Materials Project"}, {"formula": "SnCl4", "space_group": "P2_1/c", "share_of_atoms": 0.151, "formation_energy_eV_per_atom": -1.183, "structure_is_from": "the Materials Project"}], "energy_above_that_mixture_meV_per_atom": -5}, "notes_on_the_results": {"notes": ["The strongest bonds, judged by their lengths, form separate SnO₂H₄Cl₄ groups, and the shortest contact between those is H–Cl at 2.16 Å. Between atoms other than H it is O–Cl at 3.14 Å.", "The formation energy is relative to grey Sn, O₂ molecules, H₂ molecules and Cl₂ molecules.", "The relaxed crystal is itself among the listed phases, one from the Materials Project, and the Materials Project or the COD lists a sample in its space group.", "No moments survive from a start with parallel spins.", "The band gap is direct, at Γ."]}, "run_times": {"relaxation_and_ground_state": ["The learned potential PET-MAD, first guess at the structure, which DFT may not use (44 atoms): 16 s on 4 vCPUs (AMD EPYC).", "r²SCAN+rVV10 single point (44 atoms, 18 k-points, spin-polarised): 89 s on 16 vCPUs (Intel Xeon).", "r²SCAN+rVV10 single point (44 atoms, 12 k-points): 22 s on 4 vCPUs (AMD EPYC).", "r²SCAN+rVV10 relaxation, 3 runs (44 atoms): from 29 s (60 k-points, 2 steps) to 2.5 min (18 k-points, 13 steps) on 16 vCPUs (AMD EPYC), summing to 3.5 min.", "r²SCAN+rVV10 single point with band energies, 2 runs (44 atoms, 18 k-points): 13 s (bands at 4 k-points) and 20 s (bands at 40 k-points) on 16 vCPUs (AMD EPYC).", "r²SCAN+rVV10+SOC single point with band energies (44 atoms, 12 k-points, bands at 12 k-points): 1.9 min on 16 vCPUs (AMD EPYC).", "Together these used 2.0 vCPU-hours."]}}